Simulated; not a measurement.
{"formula": "Pb2As2O7", "space_group": "C2/m", "property": "band gap", "method": {"name": "HSE06, without phonons or spin–orbit coupling, but for the values that name the coupling", "program": "dft", "known_error": "In our tests on 56 compounds of Tl, Pb or Bi, HSE06 without spin–orbit coupling missed the measured gap by 0.5 eV on average, and was usually too wide."}, "notes": ["HSE06's band edges were sought on its k-mesh, at points where the ground state's bands lie at or near their edges, and where its own levels pointed to a narrower gap. So a place that symmetry doesn't fix is usually taken from those bands, and is only rough.", "The change that spin–orbit coupling makes to the gap is from HSE06 made self-consistent with it.", "In our tests on 16 gaps under 4 eV, HSE06 with the coupling was 0.2 eV narrower than measured on average, and it can be 1 eV narrower in an ionic crystal.", "Coordinates of k are in the reciprocal axes of the conventional cell."], "structure": {"cell": {"a": 7.386, "b": 10.106, "c": 4.947, "beta": 100.14}, "sites": [["Pb", "4g", 0, 0.3067, 0], ["As", "4i", 0.2237, 0, 0.4277], ["O", "2c", 0, 0, 0.5], ["O", "4i", 0.3654, 0, 0.7342], ["O", "8j", 0.2444, 0.1397, 0.2556]], "relaxed_in": "r²SCAN", "starting_structure": "a calculated one, made by putting other elements into a structure from the Materials Project or the Crystallography Open Database and relaxing it with the learned potential PET-OMat"}, "values": {"band_gap_eV": 3.58, "gap_type": "indirect", "valence_top_at": "near k = (0.21, 0, 0.29)", "conduction_bottom_at": "near k = (0.22, 1, −0.22)", "least_direct_gap_eV": 3.66, "least_direct_gap_at": "zone-boundary point k = (0, 0, 0.5)", "band_gap_with_spin_orbit_eV": 3.38, "least_direct_gap_with_spin_orbit_eV": 3.44}, "ground_state": {"method": "r²SCAN", "program": "dft", "energy_above_hull_meV_per_atom": 41, "band_gap_eV": 2.77, "band_gap_with_spin_orbit_eV": 2.59, "magnetic_order": "none"}, "run_times": {"this_property": ["HSE06 single point with band energies, 2 runs (11 atoms): 6 s (24 k-points, bands at 3 k-points) and 9 s (54 k-points, bands at 6 k-points) on 16 vCPUs (AMD EPYC).", "HSE06+SOC single point with band energies (11 atoms, 24 k-points, bands at 3 k-points): 34 s on 16 vCPUs (AMD EPYC).", "Together these used 13 vCPU-minutes."]}}